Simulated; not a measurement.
{"title": "Diffusion of Ca through Au, by vacancies", "series": ["Ca in elemental metals, on the host's site", "Guests in Au, on the host's site"], "method": "Plane-wave PAW DFT in our DFT code, in a neutral periodic cell of the ideal crystal, of fixed size, at 0 K, with no zero-point energy or spin–orbit coupling. The learned potential PET-MAD-S 1.6 proposed starting structures, and gives none of the values. r²SCAN relaxed them with quicker settings: a 2×2×2 k-mesh, a smearing of 0.2 eV, coarser grids, larger cores for a host's late metals, and plane waves that fade out around 390 eV. r²SCAN's energies are single points at those structures, on a 6×6×6 mesh (interpolated from a coarser one) with that cutoff at 450 eV and a search for lower electronic and magnetic states, and are extrapolated from a smearing of 0.1 eV to none. PBEsol, RPBE and optB86b-vdW gave single points on the coarse mesh, with spin only where r²SCAN has moments and with those structures stretched to each one's own lattice, and take r²SCAN's correction for the mesh.", "search": "The potential found 3 forms and tried 16 paths between them. r²SCAN then made 4 relaxations, screened the saddles that could matter by single points, and made 3 climbing-image elastic bands, from bent starts. No saddle's vibrations were calculated. The search allows one vacancy, within 5.3 Å of the guest, and at most one host atom on a wrong site, so it leaves out clusters of vacancies. This is diffusion through the perfect lattice, while in a real film grain boundaries are often much faster.", "definitions": "The migration barrier is the highest saddle of the lowest path found on which the guest can travel without end, over the defect's lowest form. The pair has to travel as a whole, so the vacancy must also get round the guest, or leave it and come back. A binding energy is positive where the two attract. The activation energies are the highest saddle over the lone guest on its site, with and without the cost of making the vacancy, and hold at low temperature while few guests are paired. But where a vacancy costs less than the binding energy, most guests on these sites are paired in equilibrium, so the one with equilibrium vacancies counts from the pair, and equals the migration barrier. Clusters aren't allowed for. A guest that prefers another sort of site has to pay that difference too. A removed host atom joins the host. A relaxation volume is by how much the defect would swell a free crystal, and directions are on the conventional cell's three axes.", "known_errors": "Against measurements, the main method's activation energies were 7% off on average (0.23 eV, and at worst 32% too low, for Pt in Pt) for self-diffusion in 9 metals, and 6% off on average (0.22 eV, and at worst 17% too high, for Al in Zr) for 14 solutes in Ni, W, Ti and Zr. Differences between guests in one host were off by 0.28 eV, which is 74% of their mean size, and 10 of the 11 over 0.3 eV had the right sign. That misses our mark for the differences. The barrier wasn't checked apart from the other terms. In tests, a final mesh 1.6 times as dense moved 9 barriers by 0.01 eV on average (0.4% of their size, and 0.03 eV at most), and 21 vacancies' formation energies by 0.03 eV on average (1.4% of their size, and 0.13 eV at most). Cells of twice the size moved 14 barriers by 0.09 eV on average (3.0% of their size, and 0.39 eV at most), and 12 vacancies' formation energies by 0.07 eV on average (2.3% of their size, and 0.29 eV at most). VASP in our DFT code's place moved 7 barriers by 0.01 eV on average (0.3% of their size, and 0.02 eV at most), and 4 vacancies' formation energies by 0.01 eV on average (0.3% of their size, and 0.02 eV at most). The search can miss a lower path or form. Of 53 routes that a test searched again, twice as hard and with other potentials, 4 ended with a saddle or a resting form over 0.1 eV lower, and 2 with one that much higher, by up to 23% of the barrier. Binding energies are less sure in proportion. The denser mesh moved 7 of them by 0.03 eV on average (9% of their size, and 0.06 eV at most), and the larger cells moved 10 by 0.04 eV (10%, and 0.14 eV at most).", "host": {"name": "Au", "structure": "face-centred cubic", "space_group": "Fm-3m (225)", "r²SCAN lattice constants, Å": [4.125, 4.125, 4.125], "r²SCAN bulk modulus, GPa": 154, "supercell": "108 sites, at least 12.37 Å from their images"}, "values": {"migration barrier, eV": {"r²SCAN": 0.42, "PBEsol": 0.58, "RPBE": 0.39, "optB86b-vdW": 0.47}, "vacancy's formation energy, eV": {"r²SCAN": 0.43, "PBEsol": 0.66, "RPBE": 0.29, "optB86b-vdW": 0.61}, "activation energy with equilibrium vacancies, eV": {"r²SCAN": 0.76, "PBEsol": 1.15, "RPBE": 0.59, "optB86b-vdW": 1.02}, "binding energy of the lowest pair, eV": {"r²SCAN": 0.09, "PBEsol": 0.09, "RPBE": 0.08, "optB86b-vdW": 0.07}, "activation energy at a fixed concentration of vacancies, eV": {"r²SCAN": 0.33, "PBEsol": 0.49, "RPBE": 0.31, "optB86b-vdW": 0.4}, "r²SCAN binding energy of a pair 5.05 Å apart, eV": 0.03, "the path's highest hop that moves the guest": {"in which": "the guest moves 2.28 Å", "its top over the lowest pair, eV": {"r²SCAN": 0.3, "PBEsol": 0.35, "RPBE": 0.27, "optB86b-vdW": 0.36}}, "directions": "That barrier is for travel in all three dimensions.", "agreement": "r²SCAN, PBEsol, RPBE and optB86b-vdW put the migration barrier from 0.39 to 0.58 eV, a spread of 45% of r²SCAN's value."}, "rates": {"about": "Each is log₁₀ of a rate in s⁻¹, as ν exp(−E/kT) with that functional's energy. ν is 1.1 THz, the frequency in a sine-shaped well of the limiting hop's r²SCAN height, length and mass. That leaves out the entropy and the number of equivalent hops, which can add two or more decades, and an error of 0.1 eV is 0.75 decades at 400 °C.", "one pair's passages over the highest saddle": {"100 °C": {"r²SCAN": 6.3, "PBEsol": 4.2, "RPBE": 6.8, "optB86b-vdW": 5.7}, "400 °C": {"r²SCAN": 8.9, "PBEsol": 7.7, "RPBE": 9.1, "optB86b-vdW": 8.5}, "800 °C": {"r²SCAN": 10.1, "PBEsol": 9.3, "RPBE": 10.2, "optB86b-vdW": 9.8}}, "one guest atom's, with equilibrium vacancies": {"100 °C": {"r²SCAN": 1.8, "PBEsol": -3.5, "RPBE": 4.0, "optB86b-vdW": -1.7}, "400 °C": {"r²SCAN": 6.4, "PBEsol": 3.4, "RPBE": 7.6, "optB86b-vdW": 4.4}, "800 °C": {"r²SCAN": 8.5, "PBEsol": 6.6, "RPBE": 9.3, "optB86b-vdW": 7.3}}}, "the lowest form, in r²SCAN": {"form": "The guest is on a site of Au, 0.32 Å from its centre. Empty site: Au (2.6 Å from the guest).", "guest's nearest atoms' distances, Å": {"Au": [2.9, 2.9, 2.9, 2.9, 2.97, 2.97, 3.07, 3.07, 3.07, 3.07, 3.15, 3.74, 3.74]}, "guest's Bader charge, e": 1.42, "guest's Bader volume, Å³": 12.1, "guest's moment, μB": 0.0, "relaxation volume, Å³": 1.0, "atoms around the guest (x y z from it, Å)": "Au 0.23 -1.88 -2.19; Au -1.88 0.23 2.19; Au 0.23 -1.88 2.19; Au -1.88 0.23 -2.19; Au 2.31 -1.86 0.00; Au -1.86 2.31 0.00; Au 0.19 2.27 2.06; Au 0.19 2.27 -2.06; Au 2.27 0.19 -2.06; Au 2.27 0.19 2.06; Au 2.23 2.23 0.00"}, "the highest saddle, in r²SCAN": {"on a hop in which": "an atom of Au moves 2.68 Å", "that atom's nearest atoms' distances, Å": {"Au": [2.68, 2.68, 2.7, 2.7, 2.96, 3.24, 3.3], "Ca": [3.03]}, "guest's nearest atoms' distances, Å": {"Au": [2.92, 2.92, 2.94, 2.95, 2.96, 2.96, 3.01, 3.01, 3.02, 3.02, 3.03, 3.06]}, "guest's Bader charge, e": 1.4, "guest's Bader volume, Å³": 11.5, "guest's moment, μB": 0.0, "relaxation volume, Å³": 3.4, "atoms around the guest (x y z from it, Å)": "Au 1.96 0.11 2.17; Au 1.96 0.11 -2.17; Au 1.95 2.20 0.00; Au -2.08 -2.09 0.00; Au -0.18 -1.97 -2.21; Au -0.18 -1.97 2.21; Au -0.11 2.18 2.07; Au -0.11 2.18 -2.07; Au -2.21 0.09 -2.05; Au -2.21 0.09 2.05; Au 1.14 -2.80 0.00; Au -2.17 2.16 0.00"}, "path": {"about": "Energies here are r²SCAN's with the quicker settings, over form A, which is the lowest with the final ones. These hops can be repeated without end, and each round advances the guest by 2.06 Å along [0 1 0] on average.", "forms": {"A": {"energy, eV": 0.0, "form": "The guest is on a site of Au, 0.32 Å from its centre. Empty site: Au (2.6 Å from the guest)."}, "B": {"energy, eV": 0.1, "form": "The guest is on a site of Au, 0.0 Å from its centre. Empty site: Au (4.1 Å from the guest)."}}, "hops": [{"from": "A", "to": "B", "in which": "an atom of Au moves 2.68 Å", "top, eV": 0.37}, {"from": "B", "to": "A", "in which": "an atom of Au moves 2.68 Å", "top, eV": 0.37}, {"from": "A", "to": "A", "in which": "the guest moves 2.28 Å", "top, eV": 0.31}]}, "run_times": ["r²SCAN relaxation of the perfect supercell, in our DFT code (108 atoms): 112 s on 16 vCPUs (AMD EPYC).", "r²SCAN single points at the full cutoff, on the fine mesh with a search for lower electronic states, and on the coarse mesh, in our DFT code, 8 runs (107 to 108 atoms): 39 to 52 s each on one H100.", "single points in PBEsol, RPBE, optB86b-vdW, in our DFT code, 4 runs (107 to 108 atoms): 10 to 34 s each on one H100.", "relaxations of a reference crystal or molecule in each functional, in our DFT code, 4 runs (1 to 4 atoms): 12 to 19 s each on 8 vCPUs (AMD EPYC, Intel Xeon, Intel Xeon 6975P-C).", "a search for forms and paths with the learned potential PET-MAD-S 1.6, which only proposes structures (107 atoms): 423 s on 8 vCPUs (AMD EPYC).", "a stretch of the search for the lowest path, which is many r²SCAN relaxations and elastic bands, in our DFT code (107 atoms): 74 s on one H100.", "a search for single sites' forms with the learned potential PET-MAD-S 1.6, which only proposes structures, 2 runs (107 to 108 atoms): 71 to 205 s each on 4 vCPUs (AMD EPYC, Intel Xeon).", "r²SCAN relaxations of one site, in our DFT code, 2 runs (107 to 108 atoms): 84 to 124 s each on 8 vCPUs (AMD EPYC, AMD EPYC 9755)."]}